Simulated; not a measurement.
{"formula": "C4H4CuIN2S", "space_group": "P-1", "property": "electric field gradients and quadrupole couplings", "method": {"name": "r²SCAN+rVV10", "program": "dft", "known_error": "In our tests on 74 crystals, 83 quadrupole couplings of various elements lay typically 10% from the measured ones, and within 25% four times in five, though small ones can be far off."}, "notes": ["The gradients are for atoms at rest. Vzz is the tensor's principal value of largest size. A coupling is the size of eQVzz/h, for the isotope's tabulated quadrupole moment Q (Stone, IAEA, INDC(NDS)-0833, 2021). A site's number counts its element's sites in the structure's order.", "Spin–orbit coupling is left out, which can move the gradients at and beside I. In our tests it moved some heavy elements' by next to nothing, and Bi's in Bi₂Se₃ by over half.", "Our tests had no ²H, and no ¹⁴N in a molecule. Where water or a CH₃, NH₃ or NH₄ group turns, a measured coupling is an average, and can be far smaller.", "The remaining notes are on the crystal's structure and ground state.", "r²SCAN binds monovalent Cu in halides too weakly against divalent Cu and the metal, by 0.3 to 0.5 eV for each Cu atom in our tests against measurement. So it makes the real CuCl, CuBr and CuI unstable, and halides with less Cu too stable.", "r²SCAN+rVV10 puts Cu's and Ag's filled d levels too high, so such a compound's gap is typically 0.6 to 1.1 eV too narrow, and can close."], "caution": "Some of these results are doubtful; see the notes after them.", "values": {"sites": {"Cu1": {"Vzz_1e21_V_per_m2": -6.69, "asymmetry": 0.68, "Vzz_axis": "at 31° to its shortest bond (to N)", "isotope": "63Cu", "quadrupole_coupling_size_MHz": 35.6, "highest_NQR_line_MHz": 19.1}, "Cu2": {"Vzz_1e21_V_per_m2": 5.5, "asymmetry": 0.67, "Vzz_axis": "at 86° to its shortest bond (to N)", "isotope": "63Cu", "quadrupole_coupling_size_MHz": 29.2, "highest_NQR_line_MHz": 15.7}, "C1": {"Vzz_1e21_V_per_m2": -2.19, "asymmetry": 0.64}, "C2": {"Vzz_1e21_V_per_m2": -3.87, "asymmetry": 0.99}, "C3": {"Vzz_1e21_V_per_m2": 4.26, "asymmetry": 0.65}, "C4": {"Vzz_1e21_V_per_m2": 2.35, "asymmetry": 0.32}, "C5": {"Vzz_1e21_V_per_m2": 3.92, "asymmetry": 0.66}, "C6": {"Vzz_1e21_V_per_m2": 2.2, "asymmetry": 0.24}, "C7": {"Vzz_1e21_V_per_m2": -3.88, "asymmetry": 0.92}, "C8": {"Vzz_1e21_V_per_m2": -2.0, "asymmetry": 0.68}, "N1": {"Vzz_1e21_V_per_m2": -3.42, "asymmetry": 0.67, "isotope": "14N", "quadrupole_coupling_size_MHz": 1.69, "highest_NQR_line_MHz": 1.55}, "N2": {"Vzz_1e21_V_per_m2": -6.24, "asymmetry": 0.27, "isotope": "14N", "quadrupole_coupling_size_MHz": 3.09, "highest_NQR_line_MHz": 2.52}, "N3": {"Vzz_1e21_V_per_m2": -6.41, "asymmetry": 0.19, "isotope": "14N", "quadrupole_coupling_size_MHz": 3.17, "highest_NQR_line_MHz": 2.53}, "N4": {"Vzz_1e21_V_per_m2": -3.75, "asymmetry": 0.62, "isotope": "14N", "quadrupole_coupling_size_MHz": 1.85, "highest_NQR_line_MHz": 1.67}, "H1": {"Vzz_1e21_V_per_m2": 2.74, "asymmetry": 0.06, "isotope": "2H", "quadrupole_coupling_size_MHz": 0.189, "highest_NQR_line_MHz": 0.145}, "H2": {"Vzz_1e21_V_per_m2": 2.68, "asymmetry": 0.06, "isotope": "2H", "quadrupole_coupling_size_MHz": 0.185, "highest_NQR_line_MHz": 0.142}, "H3": {"Vzz_1e21_V_per_m2": 3.03, "asymmetry": 0.15, "isotope": "2H", "quadrupole_coupling_size_MHz": 0.209, "highest_NQR_line_MHz": 0.165}, "H4": {"Vzz_1e21_V_per_m2": 2.85, "asymmetry": 0.06, "isotope": "2H", "quadrupole_coupling_size_MHz": 0.197, "highest_NQR_line_MHz": 0.151}, "H5": {"Vzz_1e21_V_per_m2": 2.8, "asymmetry": 0.08, "isotope": "2H", "quadrupole_coupling_size_MHz": 0.193, "highest_NQR_line_MHz": 0.149}, "H6": {"Vzz_1e21_V_per_m2": 2.68, "asymmetry": 0.06, "isotope": "2H", "quadrupole_coupling_size_MHz": 0.185, "highest_NQR_line_MHz": 0.142}, "H7": {"Vzz_1e21_V_per_m2": 3.11, "asymmetry": 0.17, "isotope": "2H", "quadrupole_coupling_size_MHz": 0.215, "highest_NQR_line_MHz": 0.17}, "H8": {"Vzz_1e21_V_per_m2": 2.67, "asymmetry": 0.06, "isotope": "2H", "quadrupole_coupling_size_MHz": 0.185, "highest_NQR_line_MHz": 0.141}, "S1": {"Vzz_1e21_V_per_m2": 18.9, "asymmetry": 0.41, "isotope": "33S", "quadrupole_coupling_size_MHz": 31.7, "highest_NQR_line_MHz": 16.3}, "S2": {"Vzz_1e21_V_per_m2": 18.6, "asymmetry": 0.54, "isotope": "33S", "quadrupole_coupling_size_MHz": 31.2, "highest_NQR_line_MHz": 16.4}, "I1": {"Vzz_1e21_V_per_m2": 30.3, "asymmetry": 0.41, "isotope": "127I", "quadrupole_coupling_size_MHz": 505, "highest_NQR_line_MHz": 147}, "I2": {"Vzz_1e21_V_per_m2": 23.1, "asymmetry": 0.23, "isotope": "127I", "quadrupole_coupling_size_MHz": 384, "highest_NQR_line_MHz": 114}}}, "structure": {"cell": {"a": 7.134, "b": 7.879, "c": 13.991, "alpha": 75.2, "beta": 81.59, "gamma": 64.33}, "sites": [["Cu", "2i", 0.1519, 0.1822, 0.2514], ["Cu", "2i", 0.1631, 0.5201, 0.7098], ["C", "2i", 0.0476, 0.2295, 0.4752], ["C", "2i", 0.0774, 0.7257, 0.3608], ["C", "2i", 0.1941, 0.0666, 0.0655], ["C", "2i", 0.2448, 0.5596, 0.3978], ["C", "2i", 0.2563, 0.5063, 0.5001], ["C", "2i", 0.2657, 0.9561, 0.9937], ["C", "2i", 0.4337, 0.7822, 0.0161], ["C", "2i", 0.4551, 0.845, 0.1716], ["N", "2i", 0.0619, 0.1767, 0.5761], ["N", "2i", 0.117, 0.6058, 0.5628], ["N", "2i", 0.2819, 0.0139, 0.1523], ["N", "2i", 0.4764, 0.2674, 0.8973], ["H", "2i", 0.0477, 0.7855, 0.2829], ["H", "2i", 0.0602, 0.2046, 0.0529], ["H", "2i", 0.1806, 0.0488, 0.6054], ["H", "2i", 0.1922, 1.0044, 0.9236], ["H", "2i", 0.3593, 0.4736, 0.3498], ["H", "2i", 0.3841, 0.3755, 0.5341], ["H", "2i", 0.3515, 0.397, 0.8788], ["H", "2i", 0.5041, 0.6822, 0.9671], ["S", "2i", 0.2363, 0.0862, 0.407], ["S", "2i", 0.4172, 0.2212, 0.7241], ["I", "2i", 0.1163, 0.5256, 0.1421], ["I", "2i", 0.2659, 0.7653, 0.7631]], "relaxed_in": "r²SCAN+rVV10", "starting_structure": "a measured one from the Crystallography Open Database"}, "ground_state": {"method": "r²SCAN+rVV10", "program": "dft", "energy_above_hull_meV_per_atom": 225, "magnetic_order": "none"}, "notes_on_the_results": {"notes": ["By Löwdin's projections, Cu1's d orbitals hold 9.79 electrons, and dxy + dx²−y² − (dxz + dyz)/2 − dz² is +0.04, with z along the axis of Vzz; Cu2's d orbitals hold 9.80 electrons, and dxy + dx²−y² − (dxz + dyz)/2 − dz² is −0.01, with z along the axis of Vzz. These counts move charge from anions to cations, so they compare only between sites with like neighbours, and to about 0.03 electron. A positive imbalance makes Vzz more positive, but uneven p orbitals, which aren't counted, often outweigh it.", "Where the asymmetry is near 1, Vzz's sign and axis say little."]}, "run_times": {"this_property": ["r²SCAN+rVV10 single point with electric field gradients (52 atoms, 72 k-points): 60 s on 16 vCPUs (AMD EPYC).", "r²SCAN+rVV10 single point (52 atoms, 72 k-points): 75 s on 16 vCPUs (AMD EPYC).", "Together these used 36 vCPU-minutes."]}}